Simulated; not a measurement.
{"formula": "Nb2(PO4)3", "space_group": "C2/c", "property": "Bader charges", "method": {"name": "r²SCAN, with Bader's analysis of the density", "program": "our DFT code", "known_error": "In our tests on over 100 crystals, our DFT code's and VASP's mean charges of an element differed by 0.01 e in the median, and by about 0.3 e at most, in perchlorates, where our DFT code's match a calculation with all the electrons."}, "notes": ["A Bader charge is not an oxidation state: in a salt it's usually smaller, and in an alloy it also counts how the atoms share the space.", "Our own script averages the atoms' charges, and gives any maximum of the density on a bond between two like atoms of a non-metal or metalloid to those atoms.", "Electrons between the atoms, as in an electride, count as an atom's unless the density has a maximum there.", "The remaining notes are on the crystal's structure and ground state.", "Without a U, r²SCAN can turn an insulating oxide or halide with moments into a metal.", "r²SCAN can give a metal moments that are too large, or that the real one lacks, and can choose the wrong order."], "caution": "The crystal's structure or ground state is in some doubt; see the notes after the results.", "values": {"mean_charges_e": {"Nb": 2.87, "P": 3.92, "O": -1.46}, "mean_basin_volumes_Å3": {"Nb": 9.5, "P": 2.8, "O": 16.5}}, "structure": {"cell": {"a": 15.166, "b": 8.751, "c": 8.925, "beta": 123.86}, "sites": [["Nb", "8f", 0.1073, 0.2491, 0.0757], ["P", "4e", 0, 0.4673, 0.25], ["P", "8f", 0.1404, 0.1114, 0.7449], ["O", "8f", 0.0465, 0.1822, 0.5738], ["O", "8f", 0.0653, 0.4318, 0.9176], ["O", "8f", 0.0768, 0.3682, 0.2331], ["O", "8f", 0.133, 0.138, 0.9064], ["O", "8f", 0.1421, 0.0625, 0.2191], ["O", "8f", 0.2429, 0.1789, 0.7789]], "relaxed_in": "r²SCAN", "starting_structure": "a measured one from the Crystallography Open Database"}, "ground_state": {"method": "r²SCAN", "program": "our DFT code", "energy_above_hull_meV_per_atom": 0, "magnetic_order": "ferromagnetic", "kind_of_order_is_decided_in_this_method": false}, "notes_on_the_results": {"notes": ["The basins leave out 8% of the cell, where the density is under 0.001 electrons per bohr³.", "The remaining notes are on the crystal's structure and ground state.", "The crystal's relaxation began in space group R-3c with 34 atoms in the primitive cell, and didn't keep that symmetry.", "The magnetic order is undecided, since the lowest states are too close to rank with confidence.", "The ground state's Fermi level lies about 0.2 eV above a gap of about 3.4 eV, with 2 electrons between them for every 34 atoms."]}, "run_times": {"this_property": ["Our DFT code, r²SCAN single point with Bader charges (34 atoms, 200 k-points, spin-polarised): 1.8 min on 16 vCPUs (AMD EPYC)."]}}